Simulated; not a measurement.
{"formula": "LuAlO3", "space_group": "R-3c", "property": "spin–orbit splittings at the band edges", "method": {"name": "r²SCAN with spin–orbit coupling", "program": "dft", "known_error": "In our tests on 11 semiconductors with no atom heavier than tellurium, r²SCAN's split-off energies were typically 5% under the measured ones (in Carrier and Wei, arXiv:cond-mat/0403409), while its gaps are usually too narrow, and its spin splittings have had only one test against measurement (Sakano et al., arXiv:1205.3005)."}, "notes": ["The bands, and so the gap, were made self-consistent with spin–orbit coupling, with no atom moved.", "The crystal has an inversion, which with time reversal keeps every level twofold, so no band's spins are split.", "r²SCAN puts lutetium's filled 4f level too high, so it may form the valence top here or mix into it, where a real crystal's doesn't.", "The remaining notes are on the crystal's structure and ground state.", "The gap in r²SCAN is typically 20 to 30% too narrow, by our tests."], "caution": "The crystal's structure or ground state is in some doubt; see the notes after the results.", "values": {"r²SCAN_gap_without_the_coupling_eV": 6.04, "r²SCAN_gap_with_the_coupling_eV": 6.01, "valence_top_at": "Γ", "conduction_bottom_at": "Γ", "valence_spin_splitting_meV": 0, "valence_spin_splitting_coefficient_α_eV_Å": 0, "conduction_spin_splitting_meV": 0, "conduction_spin_splitting_coefficient_α_eV_Å": 0}, "structure": {"cell": {"a": 5.225, "c": 12.522}, "sites": [["Lu", "6a", 0, 0, 0.25], ["Al", "6b", 0, 0, 0], ["O", "18e", 0.4168, 0, 0.25]], "relaxed_in": "r²SCAN", "starting_structure": "a calculated one from the Open Quantum Materials Database"}, "ground_state": {"method": "r²SCAN", "program": "dft", "energy_above_hull_meV_per_atom": 63, "magnetic_order": "none"}, "notes_on_the_results": {"notes": ["Without the coupling, neither edge is a threefold level that lies clear of the other bands, so no split-off energy is given.", "The remaining notes are on the crystal's structure and ground state.", "Another structure of this formula, one from the Materials Project in space group Pnma, lies 55 meV per atom below the crystal."]}, "run_times": {"this_property": ["r²SCAN+SOC single point with band energies (10 atoms, 108 k-points, with a search for the band edges over many further k-points): 6 s on 16 vCPUs (AMD EPYC)."]}}